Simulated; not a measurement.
{"formula": "Ca2SnO4", "space_group": "Pbam", "property": "Seebeck coefficient against doping and temperature", "of": {"carriers": "holes"}, "method": {"name": "Boltzmann equation at a constant relaxation time, on r²SCAN's bands with spin–orbit coupling", "program": "The DFT code and BoltzTraP2 26.3.1", "known_error": "In our only tests with gaps over 1 eV in r²SCAN, on three oxides and TiCoSb, whose gaps reach 2.2 eV, it fell short of all 14 measured coefficients, typically by a third. Our checks add no k-points between the lines that a note describes, so a value can occasionally be off by several times what they show, above all where many bands cross near an edge, as in a supercell."}, "notes": ["Each mass is that of one parabolic band with as many holes and the same conductivity or Seebeck coefficient.", "The values without an axis are for grains of all orientations side by side.", "While one sign of carrier conducts, the coefficient depends on how the relaxation time changes with energy, and not on its length. The second set of values has scattering in proportion to the density of states, which in doped crystals missed measurements by more, nearly always falling short, and sometimes had the wrong sign.", "Doping only moves the Fermi level in the static crystal's bands, which is crude at 10²¹ per cm³. Phonon drag and polarons are left out, and whether the crystal can be so doped or so heated isn't calculated.", "The remaining notes are on the crystal's structure and ground state.", "The gap in r²SCAN is typically 20 to 30% too narrow, by our tests."], "caution": "Some of these results are doubtful; see the notes after them.", "values": {"net_doping_per_cm3": [1e+18, 1e+19, 1e+20, 1e+21], "seebeck_coefficient_microvolt_per_K": {"300 K": [776, 578, 381, 195], "600 K": [857, 658, 460, 264], "900 K": [894, 695, 497, 299]}, "seebeck_coefficient_with_scattering_by_density_of_states_microvolt_per_K": {"300 K": [691, 493, 299, 129], "600 K": [803, 604, 407, 216], "900 K": [856, 657, 459, 264]}, "seebeck_coefficient_by_axis_microvolt_per_K": {"a": {"300 K": [772, 574, 378, 194], "600 K": [864, 666, 468, 272], "900 K": [903, 705, 506, 309]}, "b": {"300 K": [786, 588, 390, 202], "600 K": [854, 656, 458, 260], "900 K": [884, 686, 488, 289]}, "c": {"300 K": [762, 564, 367, 180], "600 K": [851, 653, 455, 260], "900 K": [899, 701, 503, 306]}}, "conductivity_over_relaxation_time_1e18_per_ohm_m_s": {"300 K": [0.0093, 0.093, 0.92, 8.7], "600 K": [0.007, 0.07, 0.69, 6.7], "900 K": [0.0055, 0.055, 0.55, 5.4]}, "conductivity_over_relaxation_time_by_axis_1e18_per_ohm_m_s": {"a": {"300 K": [0.0081, 0.081, 0.8, 7.4], "600 K": [0.0062, 0.062, 0.62, 6.0], "900 K": [0.0051, 0.051, 0.51, 5.0]}, "b": {"300 K": [0.013, 0.13, 1.3, 13], "600 K": [0.01, 0.1, 1.0, 9.7], "900 K": [0.0078, 0.078, 0.78, 7.5]}, "c": {"300 K": [0.0067, 0.067, 0.67, 6.1], "600 K": [0.0046, 0.046, 0.46, 4.4], "900 K": [0.0037, 0.037, 0.37, 3.6]}}, "fermi_level_below_the_valence_band_top_eV": {"300 K": [-0.16, -0.1, -0.04, 0.03], "600 K": [-0.39, -0.27, -0.15, -0.03], "900 K": [-0.64, -0.47, -0.29, -0.1]}, "conductivity_mass_in_electron_masses": {"300 K": [3.0, 3.0, 3.1, 3.2], "600 K": [4.0, 4.0, 4.1, 4.2], "900 K": [5.1, 5.1, 5.1, 5.2]}, "seebeck_mass_in_electron_masses": {"300 K": [8.9, 8.9, 9.0, 9.2], "600 K": [8.3, 8.3, 8.3, 8.2], "900 K": [7.4, 7.4, 7.4, 7.3]}, "highest_power_factor_over_relaxation_time_1e10_W_per_m_K2_s": {"300 K": 33, "600 K": 47, "900 K": 48}, "doping_at_that_power_factor_per_cm3": {"300 K": 1e+21, "600 K": 1e+21, "900 K": 1e+21}, "seebeck_coefficient_at_that_power_factor_microvolt_per_K": {"300 K": 195, "600 K": 264, "900 K": 299}, "gap_of_these_bands_eV": 3.53}, "structure": {"cell": {"a": 5.745, "b": 9.714, "c": 3.266}, "sites": [["Ca", "4g", 0.0703, 0.3183, 0], ["Sn", "2b", 0, 0, 0.5], ["O", "4g", 0.2274, 0.0484, 0], ["O", "4h", 0.1356, 0.8072, 0.5]], "relaxed_in": "r²SCAN", "starting_structure": "a measured one from the Crystallography Open Database"}, "ground_state": {"method": "r²SCAN", "program": "dft", "energy_above_hull_meV_per_atom": 0, "magnetic_order": "none"}, "notes_on_the_results": {"notes": ["The bands have a gap of 3.53 eV, against a gap of 3.52 eV without spin–orbit coupling.", "Within 0.3 eV of their top, the valence bands have maxima at the zone-boundary point k = (0, 0, 0.5) (one valley), at Γ (one valley), at the zone-boundary point k = (0, 0, 0.5) (one valley, 0.05 eV lower), at Γ (one valley, 0.06 eV lower) and further off at other points. Here k is in the reciprocal axes of the conventional cell. Valleys with a barrier of under 15 meV between them count as one. Where two bands cross, the interpolation can make the crossing look like a valley.", "The sums count the calculated bands' states within 1.2 eV of the band edges, with BoltzTraP2's limit on the Fermi function's argument (fd._FD_XMAX) set to 60. For the second set, our script finds the mean squared velocity at each energy in bins of 0.005 meV, on up to eight randomly shifted k-meshes.", "BoltzTraP2 interpolated the bands from 742 k-points that symmetry leaves distinct, and misses further points near the edges by about 1 meV. The crystal's lattice planes lie up to 9.7 Å apart, so each k-point near a band edge was put on a line of 12 across the zone, at right angles to those planes. As a check, the sums were repeated with lines of half as many, and with a Fourier series that is smoother from one line to the next, each time with other random shifts. That changes the given tables of Seebeck coefficients and conductivities by 3% or less, with a coefficient's size taken as at least 86 μV/K and at most 500.", "The highest power factor is sought among the dopings of 10¹⁷ to 10²¹ per cm³ that give the coefficient the carriers' own sign, and leave the Fermi level within 0.5 eV of the gap. At 300, 600 and 900 K it is still rising at one of those limits."]}, "run_times": {"this_property": ["r²SCAN+SOC single point with band energies, 6 runs (14 atoms, 60 k-points): from 36 s (bands at 65 k-points) to 4.0 min (bands at 172 k-points) on 16 vCPUs, summing to 13 min.", "BoltzTraP2, band interpolation and Boltzmann transport, 3 runs (14 atoms, 16 bands): from 27 s (485 irreducible k-points) to 31 s (742 irreducible k-points) on 4 vCPUs (AMD EPYC), summing to 87 s.", "BoltzTraP2, band interpolation and search for valleys (14 atoms, 16 bands, 232 irreducible k-points): 3 s on 4 vCPUs (AMD EPYC).", "Together these used 3.5 vCPU-hours."]}}